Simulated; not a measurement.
{"formula": "YPd9Ga2", "space_group": "P4/mmm", "property": "orbital make-up of the electronic states", "method": {"name": "r²SCAN, with Löwdin's projections of the states", "program": "our DFT code", "known_error": "In our tests on 61 crystals, our DFT code and VASP agreed within 0.05 eV on a centre and 1 point on a share nine times in ten, but another choice of orbitals often changes a share by 10 to 60% of itself, and typically moves a centre by 0.1 eV, or by 0.3 for an early metal's d and 0.7 for a metal's p."}, "notes": ["Our DFT code projects the states on free atoms' orbitals, made orthogonal by Löwdin's method, and our own script averages over energy, so counts and shares are approximate.", "A shell's centre is the mean energy of the middle 80% of its filled states, over all its element's atoms, and its marks are the means around their 10% and 90% points. Its count includes its share of the bonds, so a formally empty shell has one too.", "Energies are from the Fermi level, and states are counted down to −12 eV, or −17 for Y 4d, Ga 4s and Ga 4p. A shell may have gaps between its marks, so its centre is a mean and needn't be a level. Weight in a distant band can pull a mark far out, and the centre too.", "Densities of states are of both spins, and are converged to about 5%, except beside narrow peaks and in dips. Those at the Fermi level are averaged over about 0.1 eV, so beside a steep edge they take in its tail.", "The rest of the states lies in shells that aren't named, such as most elements' outer s, or in no orbital, as between the atoms. Most metals' empty p shells aren't projected on, so their neighbours' counts and shares take in part of that weight.", "The d shell of Y is wide enough to take in part of the neighbours' states, so its weight in the filled states and at the Fermi level can be too high."], "structure": {"cell": {"a": 4.017, "c": 11.541}, "sites": [["Y", "1a", 0, 0, 0], ["Pd", "1c", 0.5, 0.5, 0], ["Pd", "2e", 0, 0.5, 0.5], ["Pd", "2h", 0.5, 0.5, 0.3398], ["Pd", "4i", 0, 0.5, 0.1827], ["Ga", "2g", 0, 0, 0.3427]], "relaxed_in": "r²SCAN", "starting_structure": "a calculated one from the Alexandria database"}, "values": {"filled_shells": {"Y 4d": {"electrons_per_atom": 2.0, "centre_eV": -2.66, "lower_mark_eV": -4.5, "upper_mark_eV": -0.6}, "Pd 4d": {"electrons_per_atom": 9.3, "centre_eV": -2.63, "lower_mark_eV": -4.4, "upper_mark_eV": -0.8}, "Ga 4s": {"electrons_per_atom": 1.2, "centre_eV": -6.2, "lower_mark_eV": -8.2, "upper_mark_eV": -0.6}, "Ga 4p": {"electrons_per_atom": 1.9, "centre_eV": -3.84, "lower_mark_eV": -5.5, "upper_mark_eV": -1.2}}, "states_at_the_fermi_level_per_eV_per_atom": 0.66, "mean_states_per_eV_per_atom_in_ranges_from_the_fermi_level": {"−1.5 to 0 eV": 1.24, "−0.3 to 0 eV": 0.88, "0 to 0.3 eV": 0.42, "0 to 1.5 eV": 0.23}, "shares_at_the_fermi_level_percent": {"Pd 4d": 73, "Ga 4p": 5, "Y 4d": 5, "Ga 4s": 5, "the rest": 13}, "states_at_the_fermi_level_per_eV_per_atom_of_its_element": {"Y 4d": 0.36, "Pd 4d": 0.64, "Ga 4s": 0.18, "Ga 4p": 0.19}}, "ground_state": {"method": "r²SCAN", "program": "our DFT code", "energy_above_hull_meV_per_atom": 41, "magnetic_order": "none"}, "notes_on_the_results": {"notes": ["Within 1.5 eV of the Fermi level the density of states, per eV and atom and averaged over about 0.1 eV, is highest (2.07) at the lower end of that range. Within 1.5 eV of the Fermi level it is lowest (0.12) at +0.60 eV."]}, "run_times": {"this_property": ["Our DFT code, r²SCAN single point with density of states (12 atoms, 243 k-points, 1,536-point k-mesh for the density of states): 23 s on 16 vCPUs (Intel Xeon)."]}}